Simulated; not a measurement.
{"formula": "CrNiSi", "space_group": "P-62m", "property": "relaxed structure and formation energy", "method": {"name": "r²SCAN", "program": "dft", "known_error": "On magnetic metals in our tests, it missed measured formation enthalpies by 0.08 eV per atom and volumes by 2% on average. Its competing phases and elements may have used any of our builds. Put on one zero, their energies agreed within 0.13 meV per atom in nine of ten, but about one magnetic run in fifty ended in another state."}, "notes": ["A learned potential took the relaxation's first steps, and DFT finished it. No distortion of lower symmetry was looked for, except any that an order of spins or orbitals brings, so the crystal may be unstable against one.", "The hull is built from a list of measured and predicted phases of these elements, in the same method. Most of those were relaxed by a learned potential and then loosely by DFT, which in a few left the potential's cell as it was.", "In our tests the cohesive energies of 22 transition metals missed by 0.4 eV per atom on average, and a compound carries its elements' errors in proportion.", "The states at the Fermi level are averaged over about 0.1 eV.", "A label such as Si1 counts that element's sites, in the structure's order.", "r²SCAN puts the magnetic metals Cr, Fe and Co too low in energy beside many of their compounds, so one that has been made can seem unstable, most of all where that element is among its competing phases. In our tests, the formation energies of CoSb, Co₂P, Zr₂Co, HfCo₂, FeGe, FeSi and Cr₃Si lay about 0.1 to 0.2 eV per atom above measured ones, but those of Pt's alloys with Cr or Fe (CrPt₃, FePt, FePt₃ and Fe₃Pt) lay about as far below.", "A non-collinear magnetic order, of which none was calculated, may be lower.", "r²SCAN can give a metal moments that are too large, or that the real one lacks, and can choose the wrong order.", "r²SCAN's large moments on Cr made several metals' volumes over 5% too large in our tests."], "caution": "Some of these results are doubtful; see the notes after them.", "structure": {"cell": {"a": 5.9, "c": 3.652}, "sites": [["Cr", "3f", 0.4252, 0, 0], ["Ni", "3g", 0.7536, 0, 0.5], ["Si", "1a", 0, 0, 0], ["Si", "2d", "1/3", "2/3", 0.5]], "relaxed_in": "r²SCAN", "before_relaxation": {"source": "a calculated one from the Open Quantum Materials Database", "space_group": "P-62m", "cell": {"a": 5.875, "c": 3.602}, "sites": [["Cr", "3f", 0.4258, 0, 0], ["Ni", "3g", 0.7522, 0, 0.5], ["Si", "1a", 0, 0, 0], ["Si", "2d", "1/3", "2/3", 0.5]]}}, "values": {"formation_energy_eV_per_atom": -0.406, "energy_above_hull_meV_per_atom": 20, "cohesive_energy_eV_per_atom": 4.68, "band_gap_eV": 0.0, "states_at_fermi_level_per_eV_per_atom": 0.38, "unenhanced_sommerfeld_coefficient_mJ_per_K2_per_mol_of_atoms": 0.89, "density_g_per_cm3": 6.28, "volume_Å3_per_atom": 12.24, "magnetic_order": "antiferromagnetic", "kind_of_order_is_decided_in_this_method": true, "net_moment_μB_per_formula_unit": 0.0, "dimensions_of_bonding": 3, "is_polar": false, "nearest_neighbours_Å": {"Ni–Si": 2.27, "Cr–Si": 2.51}, "neighbours": {"Cr": "5 Si (1 at 2.51 and 4 at 2.54 Å), 6 Ni (2 at 2.66 and 4 at 2.85 Å) and 4 Cr at 3.05 Å", "Ni": "4 Si (2 at 2.27 and 2 at 2.33 Å), 2 Ni at 2.52 Å and 6 Cr (2 at 2.66 and 4 at 2.85 Å)", "Si1": "6 Ni at 2.33 Å and 3 Cr at 2.51 Å", "Si2": "3 Ni at 2.27 Å and 6 Cr at 2.54 Å"}, "shortest_distances_of_other_pairs_Å": {"Si–Si": 3.41}, "lowest_mixture_of_other_formulas": [{"formula": "Ni2Si", "space_group": "Pnma", "share_of_atoms": 0.5, "formation_energy_eV_per_atom": -0.529, "structure_is_from": "the Materials Project"}, {"formula": "Cr5Si3", "space_group": "P6_3/mcm", "share_of_atoms": 0.333, "formation_energy_eV_per_atom": -0.216, "structure_is_by_analogy": true}, {"formula": "Cr3Si", "space_group": "Pm-3n", "share_of_atoms": 0.167, "formation_energy_eV_per_atom": -0.161, "structure_is_from": "the Materials Project"}], "energy_above_that_mixture_meV_per_atom": -43}, "notes_on_the_results": {"notes": ["The formation energy is relative to antiferromagnetic bcc Cr, ferromagnetic fcc Ni and diamond Si.", "The crystal lies 20 meV per atom above another structure of this formula, one from the Materials Project in space group Pnma. That structure has a formation energy of −0.425 eV per atom and 12.3 Å³ per atom, and is listed with 12 atoms in its primitive cell. On its own mesh of k-points, that structure's gap is zero in r²SCAN. The Materials Project or the COD lists a sample in that space group.", "The Cr₅Si₃ in the mixture lies 29 meV per atom below a measured form, which is in space group I4/mcm (COD 1527284).", "In its magnetic order, a distortion strains the crystal by up to 0.7% and shifts atoms by up to 0.05 Å, which is averaged out in the structure that is given."]}, "run_times": {"relaxation_and_ground_state": ["The learned potential PET-OMat, first guess at the structure, which DFT may not use (9 atoms): 10 s on 4 vCPUs (AMD EPYC).", "r²SCAN single point, 6 runs: from 12 s (9 atoms, 360 k-points, light settings) to 71 s (9 atoms, 1,134 k-points, spin-polarised) on 4 vCPUs (Intel Xeon), summing to 3.3 min.", "r²SCAN single point, 9 runs (18 atoms, spin-polarised): from 12 s (180 k-points, light settings) to 1.9 min (700 k-points) on 16 vCPUs (Intel Xeon), summing to 5.7 min.", "r²SCAN relaxation, 4 runs (spin-polarised): from 20 s (9 atoms, 539 k-points, 7 steps) to 1.7 min (18 atoms, 245 k-points, 6 steps) on 16 vCPUs (Intel Xeon), summing to 3.9 min.", "r²SCAN single point with band energies (18 atoms, 700 k-points, bands at 291 k-points, spin-polarised): 2.4 min on 16 vCPUs (Intel Xeon).", "Together these used 3.4 vCPU-hours."]}}